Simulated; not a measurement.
{"formula": "HfRh", "space_group": "Pnma", "property": "plasma frequency and Fermi velocity", "method": {"name": "r²SCAN", "program": "The DFT code and BoltzTraP2 26.3.1", "known_error": "In our tests on 28 metals, its plasma frequencies missed the measured ones by 13% in the median and were mostly too high, most of all in the magnets Fe and FeSn, at 1.7 and 2.6 times the measured."}, "notes": ["BoltzTraP2 interpolated the bands from 1672 irreducible k-points. The sums over the Fermi surface are at 300 K, without spin–orbit coupling. The plasma frequency is Drude's, unscreened. All electrons are taken to have one mean free path λ, which isn't calculated. Correlations that make electrons heavier are left out."], "structure": {"cell": {"a": 6.055, "b": 4.461, "c": 5.225}, "sites": [["Hf", "4c", 0.1767, 0.25, 0.1427], ["Rh", "4c", 0.0463, 0.25, 0.6703]], "relaxed_in": "r²SCAN", "starting_structure": "a calculated one from the Alexandria database"}, "values": {"plasma_frequency_eV": 3.18, "rms_fermi_velocity_1e5_m_per_s": 4.32, "resistivity_times_mean_free_path_1e-16_ohm_m2": 22.7, "lowest_plasma_frequency_eV": 2.62, "highest_plasma_frequency_eV": 3.69, "resistivity_times_mean_free_path_along_best_axis_1e-16_ohm_m2": 17.7, "resistivity_times_mean_free_path_along_worst_axis_1e-16_ohm_m2": 29.6}, "ground_state": {"method": "r²SCAN", "program": "dft", "energy_above_hull_meV_per_atom": 29, "magnetic_order": "none"}, "notes_on_the_results": {"notes": ["The plasma frequency is 3.69 eV along b, 3.15 along a and 2.62 along c, with a root mean square of 3.18. On their own k-mesh, these sums have 0.37 states per eV and atom at the Fermi level.", "The resistivity times λ is 17.7 × 10⁻¹⁶ Ω m² along b, 23.9 along a and 29.6 along c, with a harmonic mean of 22.7.", "The remaining notes are on the crystal's structure and ground state.", "The crystal lies 29 meV per atom above another structure of this formula, one built by analogy with a form of ZrRh, in space group Cmcm."]}, "run_times": {"this_property": ["r²SCAN single point with band energies (8 atoms, 336 k-points, bands at 100 k-points): 44 s on 4 vCPUs (Intel Xeon).", "r²SCAN single point with band energies, 7 runs (8 atoms, 336 k-points): from 21 s (bands at 250 k-points) to 39 s (bands at 320 k-points) on 16 vCPUs, summing to 3.1 min.", "BoltzTraP2, band interpolation and Boltzmann transport, 4 runs (8 atoms): from 3 s (6 bands, 100 irreducible k-points) to 14 s (7 bands, 1,672 irreducible k-points) on 4 vCPUs (AMD EPYC), summing to 24 s.", "Together these used 54 vCPU-minutes."]}}